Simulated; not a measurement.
{"formula": "Ag2MgSnS4", "space_group": "I-4", "property": "band gap under pressure", "method": {"name": "r²SCAN, from cells of slightly less and more volume with the shape and atoms relaxed, at 0 K", "program": "dft", "known_error": "In our tests of r²SCAN on nine mostly stiff crystals without moments, the gap's dE/d ln V was on average 1.0 eV from the measured one and its dE/dP 7 meV per GPa, though a soft crystal's error per GPa can be many times that."}, "notes": ["The slopes leave out spin–orbit coupling, which can change them.", "The remaining notes are on the crystal's structure and ground state.", "r²SCAN puts Cu's and Ag's filled d levels too high, so such a compound's gap is typically 0.6 to 1.1 eV too narrow, and can close."], "values": {"gap_slope_with_pressure_meV_per_GPa": 22.9, "gap_slope_with_log_volume_eV": -1.3, "least_direct_gap_slope_with_log_volume_eV": -1.3, "hydrostatic_bulk_modulus_GPa": 56.7}, "structure": {"cell": {"a": 5.84, "c": 11.212}, "sites": [["Ag", "2a", 0, 0, 0], ["Ag", "2c", 0, 0.5, 0.25], ["Mg", "2b", 0, 0, 0.5], ["Sn", "2d", 0, 0.5, 0.75], ["S", "8g", 0.2305, 0.254, 0.6254]], "relaxed_in": "r²SCAN", "starting_structure": "a calculated one from the Alexandria database"}, "ground_state": {"method": "r²SCAN", "program": "dft", "energy_above_hull_meV_per_atom": 5, "band_gap_eV": 1.27, "band_gap_with_spin_orbit_eV": 1.25, "magnetic_order": "none"}, "notes_on_the_results": {"notes": ["With 2% less and more volume (steps of 0.02 in ln V), and the shape and atoms relaxed, the pressure changes by +1.19 and −1.08 GPa, which is a bulk modulus of 56.7 GPa. Each 1% of volume changes a by 0.33% and c by 0.35%.", "The r²SCAN gap changes by +27 meV when squeezed and by −25 meV when stretched, so dE/d ln V is −1.30 eV and dE/dP is 22.9 meV per GPa.", "The gap stays direct, so the least direct gap has nearly the same slope."]}, "run_times": {"this_property": ["r²SCAN relaxation in a fixed cell, 5 runs (8 atoms, 200 k-points): from 7 s to 9 s (both of those: 2 steps) on 16 vCPUs (AMD EPYC), summing to 40 s.", "r²SCAN single point with band energies, 3 runs (8 atoms, 4×4×4 k-mesh, bands at 44 k-points): 13 to 18 s each on 4 vCPUs, summing to 44 s.", "Together these used 14 vCPU-minutes."]}}